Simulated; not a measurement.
{"formula": "Pd14CuBi", "space_group": "Amm2", "property": "electric field gradients and quadrupole couplings", "method": {"name": "r²SCAN", "program": "our DFT code", "known_error": "In our tests on 74 crystals, none a known magnet or with a U, 83 quadrupole couplings lay typically 10% from the measured ones, but small ones can be far off, and in four salts with nearly degenerate d orbitals Fe's Mössbauer splittings were mostly 1.6 to 3 times too large."}, "notes": ["The gradients are for atoms at rest. Vzz is the tensor's principal value of largest size. A coupling is the size of eQVzz/h, for the isotope's tabulated quadrupole moment Q (Stone, IAEA, INDC(NDS)-0833, 2021, and for Bi arXiv:2503.19488). A site's number counts its element's sites in the structure's order. The gradients are calculated with harder PAW data than usual, which can change the gradients at elements other than Bi by about a tenth.", "Spin–orbit coupling is left out, which can move the gradients at and beside Bi. In our tests it moved some heavy elements' by next to nothing, and Bi's in Bi₂Se₃ by over half.", "The gradients are those of the magnetic state, whose order, uneven filling of the orbitals or slight distortion can give a site a gradient or an asymmetry that the structure's symmetry forbids. Where it makes a site's atoms differ, the largest is given. An NQR line leaves out the hyperfine field of that order, which would split it."], "caution": "Some of these results are doubtful; see the notes after them.", "structure": {"cell": {"a": 9.119, "b": 5.621, "c": 9.552}, "sites": [["Pd", "2a", 0, 0, 0], ["Pd", "2a", 0, 0, 0.4988], ["Pd", "4c", 0.2445, 0, 0.6691], ["Pd", "4c", 0.2514, 0, 0.1714], ["Pd", "4d", 0, 0.2484, 0.2497], ["Pd", "4e", 0.5, 0.2486, 0.5945], ["Pd", "8f", 0.251, 0.2458, 0.4202], ["Cu", "2b", 0.5, 0, 0.342], ["Bi", "2b", 0.5, 0, 0.8436]], "relaxed_in": "r²SCAN", "starting_structure": "a calculated one from the Alexandria database"}, "values": {"sites": {"Pd1": {"Vzz_1e21_V_per_m2": 1.38, "asymmetry": 0.42, "isotope": "105Pd", "quadrupole_coupling_size_MHz": 22.1, "highest_NQR_line_MHz": 6.41}, "Pd2": {"Vzz_1e21_V_per_m2": -1.41, "asymmetry": 0.44, "isotope": "105Pd", "quadrupole_coupling_size_MHz": 22.6, "highest_NQR_line_MHz": 6.54}, "Pd3": {"Vzz_1e21_V_per_m2": 1.5, "asymmetry": 0.06, "isotope": "105Pd", "quadrupole_coupling_size_MHz": 23.9, "highest_NQR_line_MHz": 7.18}, "Pd4": {"Vzz_1e21_V_per_m2": -0.66, "asymmetry": 0.76, "isotope": "105Pd", "quadrupole_coupling_size_MHz": 10.5, "highest_NQR_line_MHz": 2.9}, "Pd5": {"Vzz_1e21_V_per_m2": 0.9, "asymmetry": 0.74, "isotope": "105Pd", "quadrupole_coupling_size_MHz": 14.4, "highest_NQR_line_MHz": 3.98}, "Pd6": {"Vzz_1e21_V_per_m2": 7.05, "asymmetry": 0.08, "isotope": "105Pd", "quadrupole_coupling_size_MHz": 113, "highest_NQR_line_MHz": 33.7}, "Pd7": {"Vzz_1e21_V_per_m2": 2.7, "asymmetry": 0.24, "isotope": "105Pd", "quadrupole_coupling_size_MHz": 43.2, "highest_NQR_line_MHz": 12.8}, "Cu": {"Vzz_1e21_V_per_m2": 4.61, "asymmetry": 0.07, "isotope": "63Cu", "quadrupole_coupling_size_MHz": 24.5, "highest_NQR_line_MHz": 12.3}, "Bi": {"Vzz_1e21_V_per_m2": 9.56, "asymmetry": 0.46, "Vzz_axis": "along b (towards a neighbouring Cu)", "isotope": "209Bi", "quadrupole_coupling_size_MHz": 97.6, "highest_NQR_line_MHz": 16.0}}}, "ground_state": {"method": "r²SCAN", "program": "our DFT code", "energy_above_hull_meV_per_atom": 40, "magnetic_order": "ferromagnetic", "kind_of_order_is_decided_in_this_method": false}, "notes_on_the_results": {"notes": ["By Löwdin's projections, Bi's p orbital along the axis of Vzz holds 1.03 electrons, and the two across it 1.02 each on average. These counts move charge from anions to cations, so they compare only between sites with like neighbours, and to about 0.03 electron. In our tests an imbalance of under 0.2 electron followed the gradient poorly.", "The gradient at Pd1, Pd2, Pd3, Pd4, Pd5, Pd6 and Pd7 is what is left of large parts that cancel. In our repeats of gradients over 0.3 × 10²¹ V/m² that passed our other checks, our DFT code's and VASP's sizes differed by over a quarter at 3 of 36 sites of Pd and 12 of 55 of Pt.", "At Pd1, Pd2, Pd3, Pd4, Pd5, Pd6, Pd7 and Cu, a coarser mesh of k-points may change the gradient by up to a quarter, or by 0.04 × 10²¹ V/m² where it is small.", "The remaining notes are on the crystal's structure and ground state.", "The magnetic order is undecided, since the lowest states are too close to rank with confidence. DFT often gives a metal weak moments that the real one lacks, so this one's may not be real."]}, "run_times": {"this_property": ["Our DFT code, r²SCAN single point with electric field gradients, 2 runs (16 atoms, spin-polarised, 800 eV cutoff): 4.1 min (360 k-points) and 14 min (864 k-points) on 16 vCPUs (Intel Xeon).", "Our DFT code, r²SCAN single point (16 atoms, 960 k-points, spin-polarised): 7.6 min on 16 vCPUs (Intel Xeon).", "Together these used 6.9 vCPU-hours."]}}